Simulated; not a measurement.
{"formula": "V3O6(AsO4)", "space_group": "P-4m2", "property": "second-order optical susceptibility", "method": {"name": "r²SCAN perturbation theory to third order, for the electrons at low frequency with the ions held, on the structure from r²SCAN+rVV10", "program": "The DFT code, with our own scripts for the figures over directions", "known_error": "In our tests on 17 crystals with gaps over 1.5 eV in r²SCAN, a main entry was typically 15% from the one measured with infrared light and at worst 3 times it, in NaNO₂, and small entries were far rougher."}, "notes": ["The response has local fields but no excitons, and keeps r²SCAN's own gap, which is about 1.9 eV on its k-mesh, though a mesh can miss the band edges.", "d is half of χ⁽²⁾, in Voigt's notation with x, y and z along a, b and c. Symmetry, and Kleinman's at low frequency, gives the entries that aren't listed, and all change sign in the inverted crystal.", "A powder's d is Kurtz and Perry's root mean square over orientations, which ignores phase matching. The largest d is a size, without its sign.", "Miller's ratio is the powder's d over the cube of the mean linear susceptibility.", "The remaining notes are on the crystal's structure and ground state.", "The gap in r²SCAN+rVV10 is typically 20 to 30% too narrow, by our tests."], "caution": "Some of these results are doubtful; see the notes after them.", "structure": {"cell": {"a": 6.43, "c": 4.169}, "sites": [["V", "1a", 0, 0, 0], ["V", "2g", 0, 0.5, 0.1358], ["As", "1b", 0.5, 0.5, 0], ["O", "2g", 0, 0.5, 0.7573], ["O", "4j", 0.2169, 0, 0.7646], ["O", "4k", 0.2869, 0.5, 0.2358]], "relaxed_in": "r²SCAN+rVV10", "starting_structure": "a calculated one, made by putting other elements into a structure from the Materials Project or the Crystallography Open Database and relaxing it with the learned potential PET-OMat"}, "values": {"powder_d_pm_per_V": 2.89, "largest_d_with_pump_and_harmonic_polarised_alike_pm_per_V": 3.95, "light_polarised_for_that_d": "at θ = 55° from z and φ = 0° from x", "d_pm_per_V": {"d31": -3.42}, "refractive_indices_for_light_polarised": {"across c": 2.392, "along c": 1.821}, "miller_ratio_pm_per_V": 0.048}, "ground_state": {"method": "r²SCAN+rVV10", "program": "dft", "energy_above_hull_meV_per_atom": 22, "magnetic_order": "none"}, "notes_on_the_results": {"notes": ["A vibration at Γ is imaginary, at 66i cm⁻¹, so in r²SCAN+rVV10 the crystal would distort, unless zero-point motion or heat holds it. The values are for the structure as it stands."]}, "run_times": {"this_property": ["r²SCAN DFPT Raman tensors and χ⁽²⁾ with their ground state (14 atoms, 96 k-points, further k-points of its own for the field's response): 50 s on 16 vCPUs (AMD EPYC)."]}}